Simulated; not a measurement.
{"series": "Responses to fields and strains: AlN with n Y on cation sites, in a cell of 48 formula units, with the dopants confined to every second basal plane, stress-free", "what_changes": "the number n", "about": "These values are gathered from the members' own records, and the series may have further members that aren't given here. A pair of members is compared in the methods that have both. The methods disagree on it if two put it in opposite orders, each by more than any stated margin, and it's otherwise too close to tell if one is within that margin. Signs are counted likewise. A percentage is null where the mean size is within the margin. Agreement between methods doesn't show that they're right.", "quantities": [{"quantity": "the wurtzite phase's static permittivity along c", "methods_and_checks": ["DFT, for one domain at 0 K, from structures that the learned potential PET-MAD proposed. Each functional has its own relaxations. Against measurements, the static permittivity of stress-free cells in r²SCAN+rVV10 had errors of −35 to +15% (9 values) in AlN and its alloys."], "members": [{"member": "n = 0 (Al48N48)", "r²SCAN+rVV10": 9.15, "r²SCAN": 9.17, "PBEsol": 9.79, "LDA": 9.53, "HSE06": 9.15}, {"member": "n = 4 (Al44Y4N48)", "r²SCAN+rVV10": 9.92, "r²SCAN": 9.95, "PBEsol": 10.63, "LDA": 10.36, "HSE06": 9.91}, {"member": "n = 8 (Al40Y8N48)", "r²SCAN+rVV10": 10.31, "r²SCAN": 10.36, "PBEsol": 11.06, "LDA": 10.79, "HSE06": 10.29}, {"member": "n = 12 (Al36Y12N48)", "r²SCAN+rVV10": 10.49, "r²SCAN": 10.54, "PBEsol": 11.27, "LDA": 11.01, "HSE06": 10.44}], "agreement": {"margin": 0.05, "all methods": {"on_each_member's_sign": {"agree": 4, "disagree": 0}, "on_each_pair's_order": {"agree": 6, "disagree": 0}}, "r²SCAN against r²SCAN+rVV10": {"on_each_member's_sign": {"agree": 4, "disagree": 0}, "on_each_pair's_order": {"agree": 6, "disagree": 0}, "mean_difference": 0.0375, "mean_absolute_difference_as_percent_of_the_mean_size": 0.4, "mean_absolute_difference_in_changes_between_members_as_percent_of_their_mean_size": 2.5}, "PBEsol against r²SCAN+rVV10": {"on_each_member's_sign": {"agree": 4, "disagree": 0}, "on_each_pair's_order": {"agree": 6, "disagree": 0}, "mean_difference": 0.72, "mean_absolute_difference_as_percent_of_the_mean_size": 7.2, "mean_absolute_difference_in_changes_between_members_as_percent_of_their_mean_size": 10.4}, "LDA against r²SCAN+rVV10": {"on_each_member's_sign": {"agree": 4, "disagree": 0}, "on_each_pair's_order": {"agree": 6, "disagree": 0}, "mean_difference": 0.455, "mean_absolute_difference_as_percent_of_the_mean_size": 4.6, "mean_absolute_difference_in_changes_between_members_as_percent_of_their_mean_size": 10.4}, "HSE06 against r²SCAN+rVV10": {"on_each_member's_sign": {"agree": 4, "disagree": 0}, "on_each_pair's_order": {"agree": 6, "disagree": 0}, "mean_difference": -0.02, "mean_absolute_difference_as_percent_of_the_mean_size": 0.2, "mean_absolute_difference_in_changes_between_members_as_percent_of_their_mean_size": 3.6}}}, {"quantity": "the wurtzite phase's e33, in C/m²", "methods_and_checks": ["DFT, for one domain at 0 K, from structures that the learned potential PET-MAD proposed. Each functional has its own relaxations. Against measurements, the constants e of stress-free cells in r²SCAN+rVV10 had errors of −13 to +24% (14 values) in AlN and its alloys."], "members": [{"member": "n = 0 (Al48N48)", "r²SCAN+rVV10": 1.51, "r²SCAN": 1.46, "PBEsol": 1.59, "LDA": 1.64, "HSE06": 1.53}, {"member": "n = 4 (Al44Y4N48)", "r²SCAN+rVV10": 1.59, "r²SCAN": 1.55, "PBEsol": 1.69, "LDA": 1.75, "HSE06": 1.63}, {"member": "n = 8 (Al40Y8N48)", "r²SCAN+rVV10": 1.59, "r²SCAN": 1.54, "PBEsol": 1.69, "LDA": 1.75, "HSE06": 1.63}, {"member": "n = 12 (Al36Y12N48)", "r²SCAN+rVV10": 1.44, "r²SCAN": 1.39, "PBEsol": 1.55, "LDA": 1.61, "HSE06": 1.47}], "agreement": {"margin": 0.015, "all methods": {"on_each_member's_sign": {"agree": 4, "disagree": 0}, "on_each_pair's_order": {"agree": 5, "disagree": 0, "too_close_to_tell": 1}}, "r²SCAN against r²SCAN+rVV10": {"on_each_member's_sign": {"agree": 4, "disagree": 0}, "on_each_pair's_order": {"agree": 5, "disagree": 0, "too_close_to_tell": 1}, "mean_difference": -0.0475, "mean_absolute_difference_as_percent_of_the_mean_size": 3.1, "mean_absolute_difference_in_changes_between_members_as_percent_of_their_mean_size": 5.7}, "PBEsol against r²SCAN+rVV10": {"on_each_member's_sign": {"agree": 4, "disagree": 0}, "on_each_pair's_order": {"agree": 5, "disagree": 0, "too_close_to_tell": 1}, "mean_difference": 0.0975, "mean_absolute_difference_as_percent_of_the_mean_size": 6.4, "mean_absolute_difference_in_changes_between_members_as_percent_of_their_mean_size": 17.0}, "LDA against r²SCAN+rVV10": {"on_each_member's_sign": {"agree": 4, "disagree": 0}, "on_each_pair's_order": {"agree": 5, "disagree": 0, "too_close_to_tell": 1}, "mean_difference": 0.155, "mean_absolute_difference_as_percent_of_the_mean_size": 10.1, "mean_absolute_difference_in_changes_between_members_as_percent_of_their_mean_size": 22.6}, "HSE06 against r²SCAN+rVV10": {"on_each_member's_sign": {"agree": 4, "disagree": 0}, "on_each_pair's_order": {"agree": 5, "disagree": 0, "too_close_to_tell": 1}, "mean_difference": 0.0325, "mean_absolute_difference_as_percent_of_the_mean_size": 2.1, "mean_absolute_difference_in_changes_between_members_as_percent_of_their_mean_size": 13.2}}}, {"quantity": "the wurtzite phase's d33 with its plane clamped, in pm/V", "methods_and_checks": ["DFT, for one domain at 0 K, from structures that the learned potential PET-MAD proposed. Each functional has its own relaxations. Against measurements, the constants d of stress-free cells in r²SCAN+rVV10 had errors of −22 to +28% (9 values) in AlN and its alloys."], "members": [{"member": "n = 0 (Al48N48)", "r²SCAN+rVV10": 3.92, "r²SCAN": 3.81, "PBEsol": 4.48, "LDA": 4.43, "HSE06": 4.02}, {"member": "n = 4 (Al44Y4N48)", "r²SCAN+rVV10": 4.67, "r²SCAN": 4.54, "PBEsol": 5.41, "LDA": 5.36, "HSE06": 4.83}, {"member": "n = 8 (Al40Y8N48)", "r²SCAN+rVV10": 5.25, "r²SCAN": 5.1, "PBEsol": 6.11, "LDA": 6.05, "HSE06": 5.46}, {"member": "n = 12 (Al36Y12N48)", "r²SCAN+rVV10": 5.19, "r²SCAN": 5.02, "PBEsol": 6.12, "LDA": 6.05, "HSE06": 5.41}], "agreement": {"margin": 0.05, "all methods": {"on_each_member's_sign": {"agree": 4, "disagree": 0}, "on_each_pair's_order": {"agree": 5, "disagree": 0, "too_close_to_tell": 1}}, "r²SCAN against r²SCAN+rVV10": {"on_each_member's_sign": {"agree": 4, "disagree": 0}, "on_each_pair's_order": {"agree": 6, "disagree": 0}, "mean_difference": -0.14, "mean_absolute_difference_as_percent_of_the_mean_size": 2.9, "mean_absolute_difference_in_changes_between_members_as_percent_of_their_mean_size": 4.4}, "PBEsol against r²SCAN+rVV10": {"on_each_member's_sign": {"agree": 4, "disagree": 0}, "on_each_pair's_order": {"agree": 5, "disagree": 0, "too_close_to_tell": 1}, "mean_difference": 0.773, "mean_absolute_difference_as_percent_of_the_mean_size": 16.2, "mean_absolute_difference_in_changes_between_members_as_percent_of_their_mean_size": 27.3}, "LDA against r²SCAN+rVV10": {"on_each_member's_sign": {"agree": 4, "disagree": 0}, "on_each_pair's_order": {"agree": 5, "disagree": 0, "too_close_to_tell": 1}, "mean_difference": 0.715, "mean_absolute_difference_as_percent_of_the_mean_size": 15.0, "mean_absolute_difference_in_changes_between_members_as_percent_of_their_mean_size": 25.7}, "HSE06 against r²SCAN+rVV10": {"on_each_member's_sign": {"agree": 4, "disagree": 0}, "on_each_pair's_order": {"agree": 5, "disagree": 0, "too_close_to_tell": 1}, "mean_difference": 0.172, "mean_absolute_difference_as_percent_of_the_mean_size": 3.6, "mean_absolute_difference_in_changes_between_members_as_percent_of_their_mean_size": 9.1}}}, {"quantity": "the wurtzite phase's thickness coupling kt², in %", "methods_and_checks": ["DFT, for one domain at 0 K, from structures that the learned potential PET-MAD proposed. Each functional has its own relaxations. Against measurements, the coupling of stress-free cells in r²SCAN+rVV10 had errors of −4 to +94% (7 values) in AlN and its alloys."], "members": [{"member": "n = 0 (Al48N48)", "r²SCAN+rVV10": 6.8, "r²SCAN": 6.4, "PBEsol": 7.6, "LDA": 7.9, "HSE06": 7.1}, {"member": "n = 4 (Al44Y4N48)", "r²SCAN+rVV10": 7.8, "r²SCAN": 7.4, "PBEsol": 8.9, "LDA": 9.3, "HSE06": 8.2}, {"member": "n = 8 (Al40Y8N48)", "r²SCAN+rVV10": 8.3, "r²SCAN": 7.9, "PBEsol": 9.5, "LDA": 10.0, "HSE06": 8.9}, {"member": "n = 12 (Al36Y12N48)", "r²SCAN+rVV10": 7.4, "r²SCAN": 6.9, "PBEsol": 8.7, "LDA": 9.1, "HSE06": 7.9}], "agreement": {"margin": 0.15, "all methods": {"on_each_member's_sign": {"agree": 4, "disagree": 0}, "on_each_pair's_order": {"agree": 6, "disagree": 0}}, "r²SCAN against r²SCAN+rVV10": {"on_each_member's_sign": {"agree": 4, "disagree": 0}, "on_each_pair's_order": {"agree": 6, "disagree": 0}, "mean_difference": -0.425, "mean_absolute_difference_as_percent_of_the_mean_size": 5.6, "mean_absolute_difference_in_changes_between_members_as_percent_of_their_mean_size": 6.1}, "PBEsol against r²SCAN+rVV10": {"on_each_member's_sign": {"agree": 4, "disagree": 0}, "on_each_pair's_order": {"agree": 6, "disagree": 0}, "mean_difference": 1.1, "mean_absolute_difference_as_percent_of_the_mean_size": 14.5, "mean_absolute_difference_in_changes_between_members_as_percent_of_their_mean_size": 32.7}, "LDA against r²SCAN+rVV10": {"on_each_member's_sign": {"agree": 4, "disagree": 0}, "on_each_pair's_order": {"agree": 6, "disagree": 0}, "mean_difference": 1.5, "mean_absolute_difference_as_percent_of_the_mean_size": 19.8, "mean_absolute_difference_in_changes_between_members_as_percent_of_their_mean_size": 40.8}, "HSE06 against r²SCAN+rVV10": {"on_each_member's_sign": {"agree": 4, "disagree": 0}, "on_each_pair's_order": {"agree": 6, "disagree": 0}, "mean_difference": 0.45, "mean_absolute_difference_as_percent_of_the_mean_size": 5.9, "mean_absolute_difference_in_changes_between_members_as_percent_of_their_mean_size": 20.4}}}, {"quantity": "the wurtzite phase's C33, in GPa", "methods_and_checks": ["DFT, for one domain at 0 K, from structures that the learned potential PET-MAD proposed. Each functional has its own relaxations. Against measurements, the stiffness of stress-free cells in r²SCAN+rVV10 had errors of −16 to +14% (19 values) in AlN and its alloys."], "members": [{"member": "n = 0 (Al48N48)", "r²SCAN+rVV10": 384.0, "r²SCAN": 384.0, "PBEsol": 354.0, "LDA": 371.0, "HSE06": 381.0}, {"member": "n = 4 (Al44Y4N48)", "r²SCAN+rVV10": 342.0, "r²SCAN": 341.0, "PBEsol": 313.0, "LDA": 327.0, "HSE06": 337.0}, {"member": "n = 8 (Al40Y8N48)", "r²SCAN+rVV10": 302.0, "r²SCAN": 301.0, "PBEsol": 277.0, "LDA": 289.0, "HSE06": 298.0}, {"member": "n = 12 (Al36Y12N48)", "r²SCAN+rVV10": 277.0, "r²SCAN": 276.0, "PBEsol": 254.0, "LDA": 266.0, "HSE06": 273.0}], "agreement": {"margin": 1.5, "all methods": {"on_each_member's_sign": {"agree": 4, "disagree": 0}, "on_each_pair's_order": {"agree": 6, "disagree": 0}}, "r²SCAN against r²SCAN+rVV10": {"on_each_member's_sign": {"agree": 4, "disagree": 0}, "on_each_pair's_order": {"agree": 6, "disagree": 0}, "mean_difference": -0.75, "mean_absolute_difference_as_percent_of_the_mean_size": 0.2, "mean_absolute_difference_in_changes_between_members_as_percent_of_their_mean_size": 0.8}, "PBEsol against r²SCAN+rVV10": {"on_each_member's_sign": {"agree": 4, "disagree": 0}, "on_each_pair's_order": {"agree": 6, "disagree": 0}, "mean_difference": -26.8, "mean_absolute_difference_as_percent_of_the_mean_size": 8.2, "mean_absolute_difference_in_changes_between_members_as_percent_of_their_mean_size": 6.9}, "LDA against r²SCAN+rVV10": {"on_each_member's_sign": {"agree": 4, "disagree": 0}, "on_each_pair's_order": {"agree": 6, "disagree": 0}, "mean_difference": -13.0, "mean_absolute_difference_as_percent_of_the_mean_size": 4.0, "mean_absolute_difference_in_changes_between_members_as_percent_of_their_mean_size": 3.3}, "HSE06 against r²SCAN+rVV10": {"on_each_member's_sign": {"agree": 4, "disagree": 0}, "on_each_pair's_order": {"agree": 6, "disagree": 0}, "mean_difference": -4.0, "mean_absolute_difference_as_percent_of_the_mean_size": 1.2, "mean_absolute_difference_in_changes_between_members_as_percent_of_their_mean_size": 1.7}}}]}